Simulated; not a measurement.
{"formula": "Hf3Al2", "space_group": "P4_2/mnm", "property": "shifts of the vibrations at Γ with pressure", "method": {"name": "harmonic modes at Γ, from force constants by perturbation theory in r²SCAN, in cells with 2% less and more volume, with the shape and atoms relaxed", "program": "The DFT code, with our own scripts for the modes and their slopes", "known_error": "In our only test on a metal, Sb, the slope was nearly twice the measured one, while in 14 insulators without moments, half of 62 measured slopes, all under 10 cm⁻¹ per GPa, were met within 0.4."}, "notes": ["A Grüneisen parameter is −d ln ν/d ln V, and a slope is that times the frequency over the bulk modulus, both at zero pressure and 0 K.", "Under 50 cm⁻¹ neither a Grüneisen parameter nor a slope counts as a value, since a small error in the forces can change them much.", "In our tests, two codes' Grüneisen parameters differed by up to 0.15 for lines above 170 cm⁻¹, and mostly by up to 0.4 for those from 90 to 150, and none under 90 was compared. For a line near 90 cm⁻¹ that pressure softens fast, they were −5.9 and −4.4.", "In our tests on 20 non-magnetic metals in r²SCAN, 1.5 times the k-points along each axis changed the highest line's Grüneisen parameter by 3% or less in 18, and by 10 and 14% in the other two.", "The k-points can move a metal's low modes far: in our tests a denser mesh raised one by half in one metal, and made a large imaginary one real in another.", "The values leave out spin–orbit coupling."], "caution": "Some of these results are doubtful; see the notes after them.", "values": {"highest_mode_slope_cm-1_per_GPa": 4.7, "highest_mode_gruneisen_parameter": 1.42, "least_gruneisen_parameter_of_modes_from_50_cm-1": 0.8, "modes": [{"frequency_cm-1": 44, "symmetry": "B1g", "allowed_in": "Raman", "gruneisen_parameter": null, "slope_cm-1_per_GPa": null, "kinetic_energy_and_motion": "Hf 100%"}, {"frequency_cm-1": 51, "symmetry": "B2g", "allowed_in": "Raman", "gruneisen_parameter": 3.6, "slope_cm-1_per_GPa": 1.5, "kinetic_energy_and_motion": "Hf 100%"}, {"frequency_cm-1": 56, "symmetry": "A1g", "allowed_in": "Raman", "gruneisen_parameter": 2.2, "slope_cm-1_per_GPa": 1.0, "kinetic_energy_and_motion": "Hf 91%"}, {"frequency_cm-1": 59, "symmetry": "Eg", "allowed_in": "Raman", "gruneisen_parameter": 2.6, "slope_cm-1_per_GPa": 1.2, "kinetic_energy_and_motion": "Hf 93%"}, {"frequency_cm-1": 71, "symmetry": "A2u", "allowed_in": "infrared", "gruneisen_parameter": 3.0, "slope_cm-1_per_GPa": 1.8, "kinetic_energy_and_motion": "Hf 98%"}, {"frequency_cm-1": 74, "symmetry": "Eu", "allowed_in": "infrared", "gruneisen_parameter": 2.3, "slope_cm-1_per_GPa": 1.4, "kinetic_energy_and_motion": "Hf 96%"}, {"frequency_cm-1": 79, "symmetry": "A1u", "allowed_in": "neither Raman nor infrared", "gruneisen_parameter": 0.8, "slope_cm-1_per_GPa": 0.5, "kinetic_energy_and_motion": "Hf 100%"}, {"frequency_cm-1": 87, "symmetry": "A2g", "allowed_in": "neither Raman nor infrared", "gruneisen_parameter": 1.0, "slope_cm-1_per_GPa": 0.7, "kinetic_energy_and_motion": "Hf 95%"}, {"frequency_cm-1": 88, "symmetry": "B1g", "allowed_in": "Raman", "gruneisen_parameter": 2.5, "slope_cm-1_per_GPa": 1.8, "kinetic_energy_and_motion": "Hf 100%"}, {"frequency_cm-1": 90, "symmetry": "Eu", "allowed_in": "infrared", "gruneisen_parameter": 1.3, "slope_cm-1_per_GPa": 1.0, "kinetic_energy_and_motion": "Hf 97%"}, {"frequency_cm-1": 92, "symmetry": "B1g", "allowed_in": "Raman", "gruneisen_parameter": 1.3, "slope_cm-1_per_GPa": 1.0, "kinetic_energy_and_motion": "Hf 97%"}, {"frequency_cm-1": 99, "symmetry": "Eg", "allowed_in": "Raman", "gruneisen_parameter": 1.3, "slope_cm-1_per_GPa": 1.1, "kinetic_energy_and_motion": "Hf 98%"}, {"frequency_cm-1": 102, "symmetry": "A2u", "allowed_in": "infrared", "gruneisen_parameter": 0.9, "slope_cm-1_per_GPa": 0.8, "kinetic_energy_and_motion": "Hf 96%"}, {"frequency_cm-1": 112, "symmetry": "Eu", "allowed_in": "infrared", "gruneisen_parameter": 1.6, "slope_cm-1_per_GPa": 1.4, "kinetic_energy_and_motion": "Hf 98%"}, {"frequency_cm-1": 114, "symmetry": "Eu", "allowed_in": "infrared", "gruneisen_parameter": 1.8, "slope_cm-1_per_GPa": 1.7, "kinetic_energy_and_motion": "Hf 99%"}, {"frequency_cm-1": 114, "symmetry": "B1u", "allowed_in": "neither Raman nor infrared", "gruneisen_parameter": 1.8, "slope_cm-1_per_GPa": 1.7, "kinetic_energy_and_motion": "Hf 98%"}, {"frequency_cm-1": 118, "symmetry": "Eg", "allowed_in": "Raman", "gruneisen_parameter": 1.3, "slope_cm-1_per_GPa": 1.2, "kinetic_energy_and_motion": "Hf 99%"}, {"frequency_cm-1": 119, "symmetry": "B2g", "allowed_in": "Raman", "gruneisen_parameter": 1.8, "slope_cm-1_per_GPa": 1.8, "kinetic_energy_and_motion": "Hf 100%"}, {"frequency_cm-1": 120, "symmetry": "A1g", "allowed_in": "Raman", "gruneisen_parameter": 1.3, "slope_cm-1_per_GPa": 1.3, "kinetic_energy_and_motion": "Hf 95%"}, {"frequency_cm-1": 121, "symmetry": "A2g", "allowed_in": "neither Raman nor infrared", "gruneisen_parameter": 1.0, "slope_cm-1_per_GPa": 1.0, "kinetic_energy_and_motion": "Hf 100%"}, {"frequency_cm-1": 123, "symmetry": "Eg", "allowed_in": "Raman", "gruneisen_parameter": 1.2, "slope_cm-1_per_GPa": 1.2, "kinetic_energy_and_motion": "Hf 97%"}, {"frequency_cm-1": 130, "symmetry": "Eu", "allowed_in": "infrared", "gruneisen_parameter": 1.2, "slope_cm-1_per_GPa": 1.3, "kinetic_energy_and_motion": "Hf 98%"}, {"frequency_cm-1": 135, "symmetry": "B1u", "allowed_in": "neither Raman nor infrared", "gruneisen_parameter": 1.1, "slope_cm-1_per_GPa": 1.3, "kinetic_energy_and_motion": "Hf 100%"}, {"frequency_cm-1": 143, "symmetry": "B2g", "allowed_in": "Raman", "gruneisen_parameter": 1.5, "slope_cm-1_per_GPa": 1.8, "kinetic_energy_and_motion": "Hf 100%"}, {"frequency_cm-1": 258, "symmetry": "A1u", "allowed_in": "neither Raman nor infrared", "gruneisen_parameter": 1.52, "slope_cm-1_per_GPa": 3.2, "kinetic_energy_and_motion": "Al 100%"}, {"frequency_cm-1": 264, "symmetry": "B2u", "allowed_in": "neither Raman nor infrared", "gruneisen_parameter": 1.42, "slope_cm-1_per_GPa": 3.1, "kinetic_energy_and_motion": "Al 100%"}, {"frequency_cm-1": 266, "symmetry": "Eg", "allowed_in": "Raman", "gruneisen_parameter": 1.62, "slope_cm-1_per_GPa": 3.5, "kinetic_energy_and_motion": "Al 94%"}, {"frequency_cm-1": 268, "symmetry": "B1g", "allowed_in": "Raman", "gruneisen_parameter": 1.54, "slope_cm-1_per_GPa": 3.4, "kinetic_energy_and_motion": "Al 96%"}, {"frequency_cm-1": 268, "symmetry": "B1u", "allowed_in": "neither Raman nor infrared", "gruneisen_parameter": 1.22, "slope_cm-1_per_GPa": 2.7, "kinetic_energy_and_motion": "Al 98%"}, {"frequency_cm-1": 273, "symmetry": "Eg", "allowed_in": "Raman", "gruneisen_parameter": 1.21, "slope_cm-1_per_GPa": 2.7, "kinetic_energy_and_motion": "Al 96%"}, {"frequency_cm-1": 279, "symmetry": "Eu", "allowed_in": "infrared", "gruneisen_parameter": 1.5, "slope_cm-1_per_GPa": 3.4, "kinetic_energy_and_motion": "Al 94%"}, {"frequency_cm-1": 281, "symmetry": "A2g", "allowed_in": "neither Raman nor infrared", "gruneisen_parameter": 1.39, "slope_cm-1_per_GPa": 3.2, "kinetic_energy_and_motion": "Al 95%"}, {"frequency_cm-1": 284, "symmetry": "A2u", "allowed_in": "infrared", "gruneisen_parameter": 1.36, "slope_cm-1_per_GPa": 3.1, "kinetic_energy_and_motion": "Al 87%"}, {"frequency_cm-1": 302, "symmetry": "Eg", "allowed_in": "Raman", "gruneisen_parameter": 1.22, "slope_cm-1_per_GPa": 3.0, "kinetic_energy_and_motion": "Al 96%"}, {"frequency_cm-1": 303, "symmetry": "Eu", "allowed_in": "infrared", "gruneisen_parameter": 1.4, "slope_cm-1_per_GPa": 3.5, "kinetic_energy_and_motion": "Al 91%"}, {"frequency_cm-1": 310, "symmetry": "Eu", "allowed_in": "infrared", "gruneisen_parameter": 1.43, "slope_cm-1_per_GPa": 3.6, "kinetic_energy_and_motion": "Al 94%"}, {"frequency_cm-1": 315, "symmetry": "B2g", "allowed_in": "Raman", "gruneisen_parameter": 1.45, "slope_cm-1_per_GPa": 3.7, "kinetic_energy_and_motion": "Al 99%"}, {"frequency_cm-1": 331, "symmetry": "A1g", "allowed_in": "Raman", "gruneisen_parameter": 1.56, "slope_cm-1_per_GPa": 4.2, "kinetic_energy_and_motion": "Al 90%"}, {"frequency_cm-1": 386, "symmetry": "B1u", "allowed_in": "neither Raman nor infrared", "gruneisen_parameter": 1.42, "slope_cm-1_per_GPa": 4.5, "kinetic_energy_and_motion": "Al 100%"}, {"frequency_cm-1": 400, "symmetry": "A2u", "allowed_in": "infrared", "gruneisen_parameter": 1.39, "slope_cm-1_per_GPa": 4.6, "kinetic_energy_and_motion": "Al 98%"}, {"frequency_cm-1": 405, "symmetry": "B2g", "allowed_in": "Raman", "gruneisen_parameter": 1.34, "slope_cm-1_per_GPa": 4.4, "kinetic_energy_and_motion": "Al 100%"}, {"frequency_cm-1": 405, "symmetry": "A1g", "allowed_in": "Raman", "gruneisen_parameter": 1.42, "slope_cm-1_per_GPa": 4.7, "kinetic_energy_and_motion": "Al 96%"}], "bulk_modulus_GPa": 122, "percent_change_of_axes_for_1_percent_of_volume": {"a": 0.32, "c": 0.37}}, "structure": {"cell": {"a": 7.545, "c": 6.878}, "sites": [["Hf", "4d", 0, 0.5, 0.25], ["Hf", "4f", 0.1545, 0.1545, 0], ["Hf", "4g", 0.2978, 0.7022, 0], ["Al", "8j", 0.3787, 0.3787, 0.2099]], "relaxed_in": "r²SCAN", "starting_structure": "a calculated one from the Materials Project"}, "ground_state": {"method": "r²SCAN", "program": "dft", "energy_above_hull_meV_per_atom": 37, "magnetic_order": "none"}, "notes_on_the_results": {"notes": ["If it's really a metal, free electrons largely hide the infrared lines.", "A separate calculation of its harmonic spectrum, by frozen waves, found no imaginary mode at its own wavevectors."]}, "run_times": {"this_property": ["r²SCAN relaxation in a fixed cell, 5 runs (20 atoms, 250 k-points): from 34 s (2 steps) to 87 s (4 steps) on 16 vCPUs (Intel Xeon), summing to 4.9 min.", "r²SCAN DFPT Γ-point phonons with their ground state, 3 runs (20 atoms, 250 k-points): 1.7 to 2.2 h each on 16 vCPUs (Intel Xeon), summing to 6.1 h.", "Together these used 99 vCPU-hours."]}}